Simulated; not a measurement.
{"material": "amorphous SiO₂/largely crystalline HfO₂ with an oxide layer of 50% La and 50% Lu, at 10.9×10¹⁴ cations/cm²", "family": "thinner and thicker dipole layers between amorphous silica and largely crystalline hafnia", "design": {"dopant": "La", "codopant": "Lu", "share": 50, "cations": 12}, "added_cations_1e14_per_cm2": {"La": 5.44, "Lu": 5.44}, "method": "Learned potentials made this structure. NEP89 quenched the two films, and PET-MAD relaxed them, and then, with every mass set to 25 u, melted the middle of the stack at 5000 K, held it at 3200 K for 4.5 ps, cooled it to 1400 K in 9 ps and then to 100 K, and relaxed it. r²SCAN at 500 eV (PAW, Γ point, dipole correction) then relaxed it for up to 12 steps, towards 0.12 eV/Å. Atoms tagged 0 stayed where the potentials put them, and those tagged 2 moved as one body. The undoped stacks' and crystalline oxides' values were calculated beforehand in the DFT code, with the same PAW files. A threshold shift is the vacuum step of a blank, which is the same stack with a layer of HfO₂, less this stack's. The blank's layer has as many cations as this one. What HSE06 adds to the blank is taken from a blank with eight. No cell was tested for whether bonds still join the silica to the hafnia.", "check_against_measurements": "At this dose the method failed its check. With La, Al and Y, mean shifts from the blank were 0.37 V off, where predicting no shift gives 0.29, though the three came out in the measured order. From the stack with no layer, which wasn't the check's zero, they were 0.20 V off. The measured values were interpolated or scaled from other doses, and the other elements and quantities are unchecked at this one. Measured with La alone, in other stacks: −55 mV for each 10¹⁴/cm² (Suarez-Segovia et al., IEEE Electron Device Letters), and −0.35 V from a cap of unknown dose (Sato et al., VLSI Symposium 2008). No measured shift was compared for Lu.", "limits": "There is no silicon channel, gate metal or fixed charge, and the layer was put at the interface by hand. The potentials have no explicit long-range electrostatics. PET-MAD's energies favour large dipoles more than r²SCAN's do, so it probably exaggerates differences between layers. The slab's free faces can set its gap. The melt's height is fixed by an assumed volume for each oxide, which the added thickness mostly repeats.", "note": "This is one small glass. Its step scatters from glass to glass by 0.6 to 1.2 V, depending on the layer, so only the mean of many is a prediction. A state's shares are as the DFT code divides it among the atoms, and another division would give other shares.", "zero_of_the_shifts": "The blank only adds HfO₂ to HfO₂, which should shift nothing, yet its vacuum step lies 0.41 ± 0.05 V from that of the stack with no layer, for an unknown cause. So the zero of these shifts is unsure by about that much, and those from the blank were mostly more negative than the measured ones.", "threshold_shift_of_all_cells_V": {"mean": -0.626, "standard_error": 0.07, "cells": 127, "mean_from_the_stack_with_no_layer": -0.213}, "r2SCAN": {"vacuum_step_hafnia_less_silica_eV": -0.596, "slab_gap_eV": 4.022, "highest_filled_state_shares": {"Si": 0.0, "O": 0.95, "Hf": 0.04, "Lu": 0.01, "La": 0.0}, "lowest_empty_state_shares": {"Si": 0.06, "O": 0.51, "Hf": 0.04, "Lu": 0.05, "La": 0.34}, "threshold_shift_V": -1.965, "largest_force_left_eV_per_angstrom": 0.093, "dopants": {"La": {"effective_coordination_number": 4.89, "oxygen_bond_angstrom": 2.376, "share_of_its_oxygens_on_Si": 0.32, "share_of_its_oxygens_on_Hf": 0.48}, "Lu": {"effective_coordination_number": 5.05, "oxygen_bond_angstrom": 2.163, "share_of_its_oxygens_on_Si": 0.35, "share_of_its_oxygens_on_Hf": 0.5}}, "Si_O_Si_bridges": 42, "oxygens_on_one_Si": 12, "O_O_bonds": 0}, "structure_from_the_learned_potentials": {"cell_angstrom": [10.5, 10.5, 31.0], "elements": "Si O O O O O Si Si Si O O Si O O O O Si O Si O O Si Si O O O Si O O Si O O Si Si O Si O Si O O Si Si Si O O O O O Si O O O O O O O O O Si O O O Si O Si O Si O O O Si O Hf Hf Hf O O O O O O O O O O O O Hf Hf Hf O O Hf Hf Hf O Hf Hf O Hf Hf O O O O O Hf O O O Hf Hf O Hf O O O Hf O Hf O O O O O O O O Hf O O O O O O Hf Hf Hf O Hf O O O O O Lu O O La Lu Lu O O O O O O La O Lu O La O O O La O O Lu O O Lu La La", "tags": "111000101110100101011000000101000111100011001001010100101011011010010101222211222112211111121122212121211122111121112212211112222212212122211122111111111111111111111111111111", "positions_angstrom": [[1.475, 5.041, 13.959], [8.813, 5.361, 10.123], [2.286, 1.797, 11.39], [1.648, 9.165, 5.824], [3.771, 7.743, 5.446], [7.476, 1.032, 6.087], [3.136, 2.638, 15.169], [8.667, 5.42, 8.5], [8.277, 10.052, 11.978], [7.812, 2.532, 15.263], [6.578, 4.12, 10.722], [5.131, 8.196, 6.233], [8.06, 0.985, 12.631], [7.151, 5.95, 8.38], [3.136, 3.356, 7.389], [8.142, 9.897, 10.325], [9.757, 3.975, 6.478], [8.051, 5.26, 12.634], [4.71, 3.02, 7.361], [3.216, 4.263, 11.64], [1.614, 4.22, 9.649], [0.182, 9.459, 6.44], [2.316, 7.725, 6.142], [6.136, 0.165, 8.109], [9.752, 8.157, 6.103], [8.655, 4.036, 7.666], [6.038, 0.501, 6.55], [2.133, 9.621, 11.696], [9.465, 2.635, 5.673], [1.718, 4.82, 11.151], [4.958, 1.707, 6.423], [1.26, 6.576, 5.723], [10.224, 6.617, 6.288], [3.438, 2.706, 12.024], [9.347, 6.304, 17.656], [5.902, 2.741, 10.271], [7.175, 8.894, 12.536], [5.891, 5.716, 7.391], [1.317, 1.88, 8.691], [0.708, 3.971, 7.195], [6.709, 10.448, 9.64], [7.509, 5.404, 11.13], [0.189, 0.71, 8.85], [9.818, 6.382, 7.859], [0.919, 4.274, 12.574], [0.458, 9.828, 8.016], [9.933, 0.17, 5.724], [6.869, 1.476, 10.176], [9.016, 1.282, 6.44], [1.389, 6.354, 11.188], [6.062, 6.858, 6.217], [0.181, 0.49, 10.464], [9.345, 1.273, 8.061], [4.539, 5.926, 8.283], [3.777, 7.529, 10.124], [2.402, 7.455, 7.752], [9.58, 9.312, 12.704], [9.585, 5.311, 5.55], [10.465, 9.997, 13.975], [2.431, 6.33, 13.771], [4.741, 8.423, 7.804], [4.881, 8.006, 12.689], [1.355, 0.477, 11.614], [5.104, 2.772, 8.906], [5.989, 8.21, 11.529], [5.697, 9.625, 5.727], [1.774, 3.389, 8.26], [4.531, 2.988, 15.933], [5.662, 4.224, 6.792], [6.675, 6.824, 11.004], [3.788, 7.325, 8.559], [5.71, 9.409, 10.431], [4.367, 4.534, 25.114], [7.867, 9.787, 25.132], [6.116, 1.87, 24.017], [7.867, 0.755, 23.74], [4.674, 4.638, 19.41], [2.15, 3.933, 14.928], [6.118, 8.492, 25.501], [4.368, 3.281, 23.529], [7.87, 8.536, 23.547], [2.429, 9.832, 21.384], [7.731, 10.229, 19.801], [6.114, 5.682, 25.547], [6.113, 0.436, 25.553], [4.525, 7.56, 19.72], [6.106, 2.176, 21.896], [4.322, 3.617, 21.471], [4.405, 8.677, 21.42], [7.866, 3.638, 21.424], [6.153, 7.379, 21.782], [4.367, 0.754, 23.732], [0.815, 3.494, 21.301], [4.533, 3.102, 18.055], [4.366, 9.788, 25.129], [0.866, 0.755, 23.733], [0.866, 4.536, 25.12], [9.431, 0.952, 20.091], [4.369, 8.534, 23.546], [6.137, 6.101, 20.0], [7.865, 4.534, 25.118], [2.687, 7.388, 21.877], [2.617, 0.438, 25.55], [9.763, 0.67, 18.136], [7.775, 4.934, 19.867], [4.334, 2.204, 19.979], [2.618, 7.124, 24.026], [9.613, 3.242, 25.493], [9.6, 2.135, 21.838], [6.765, 9.106, 17.08], [6.156, 0.918, 20.313], [0.867, 8.5, 21.47], [9.62, 8.494, 25.503], [7.858, 8.76, 21.334], [6.007, 4.722, 21.625], [6.074, 0.165, 14.976], [7.867, 6.01, 23.734], [9.616, 1.873, 24.021], [0.584, 4.643, 19.38], [9.618, 7.125, 24.028], [2.618, 5.683, 25.547], [9.803, 9.841, 21.226], [2.006, 6.309, 17.127], [0.886, 1.863, 19.91], [2.617, 2.136, 21.909], [2.618, 3.243, 25.485], [0.862, 3.282, 23.535], [9.618, 0.438, 25.554], [2.617, 1.871, 24.016], [7.866, 3.282, 23.532], [9.678, 4.635, 21.609], [9.616, 5.683, 25.547], [0.868, 6.007, 23.733], [9.524, 7.404, 21.875], [0.867, 8.533, 23.546], [7.62, 7.288, 17.405], [0.867, 9.789, 25.128], [6.117, 7.125, 24.026], [6.116, 3.24, 25.486], [2.72, 0.882, 20.231], [2.571, 4.595, 21.307], [6.167, 6.19, 17.883], [4.368, 6.007, 23.729], [2.617, 8.495, 25.5], [9.64, 0.285, 15.094], [1.122, 1.595, 17.491], [5.72, 1.341, 18.081], [7.744, 7.558, 19.63], [2.611, 6.106, 19.464], [5.923, 8.634, 14.693], [2.246, 7.55, 15.522], [0.714, 8.69, 14.535], [4.917, 2.302, 11.5], [0.69, 0.728, 13.117], [2.48, 0.157, 18.359], [2.637, 3.144, 17.941], [2.291, 1.397, 15.671], [7.831, 0.755, 16.874], [4.499, 10.198, 19.986], [0.37, 4.946, 17.204], [3.659, 2.384, 13.599], [4.499, 9.665, 17.683], [0.786, 7.508, 19.796], [10.358, 3.029, 16.482], [4.085, 8.422, 15.722], [6.218, 2.007, 13.853], [7.615, 7.333, 15.262], [6.174, 9.902, 21.746], [9.562, 6.127, 19.994], [0.138, 5.479, 14.788], [7.813, 2.24, 19.918], [2.818, 7.713, 11.894], [9.131, 6.971, 13.692], [9.833, 2.625, 14.372]]}, "structure_after_r2SCAN": {"cell_angstrom": [10.5, 10.5, 31.0], "elements": "Si O O O O O Si Si Si O O Si O O O O Si O Si O O Si Si O O O Si O O Si O O Si Si O Si O Si O O Si Si Si O O O O O Si O O O O O O O O O Si O O O Si O Si O Si O O O Si O Hf Hf Hf O O O O O O O O O O O O Hf Hf Hf O O Hf Hf Hf O Hf Hf O Hf Hf O O O O O Hf O O O Hf Hf O Hf O O O Hf O Hf O O O O O O O O Hf O O O O O O Hf Hf Hf O Hf O O O O O Lu O O La Lu Lu O O O O O O La O Lu O La O O O La O O Lu O O Lu La La", "tags": "111000101110100101011000000101000111100011001001010100101011011010010101222211222112211111121122212121211122111121112212211112222212212122211122111111111111111111111111111111", "positions_angstrom": [[1.395, 5.094, 13.888], [8.816, 5.335, 10.114], [2.222, 1.875, 11.294], [1.648, 9.165, 5.824], [3.771, 7.743, 5.446], [7.476, 1.032, 6.087], [2.987, 2.668, 15.067], [8.667, 5.42, 8.5], [8.228, 10.125, 11.966], [7.651, 2.631, 15.191], [6.566, 4.123, 10.721], [5.131, 8.196, 6.233], [8.019, 1.068, 12.597], [7.151, 5.95, 8.38], [3.136, 3.356, 7.389], [8.133, 9.924, 10.312], [9.757, 3.975, 6.478], [8.095, 5.181, 12.628], [4.71, 3.02, 7.361], [3.205, 4.342, 11.553], [1.584, 4.259, 9.608], [0.182, 9.459, 6.44], [2.316, 7.725, 6.142], [6.136, 0.165, 8.109], [9.752, 8.157, 6.103], [8.655, 4.036, 7.666], [6.038, 0.501, 6.55], [2.17, 9.713, 11.687], [9.465, 2.635, 5.673], [1.699, 4.896, 11.09], [4.958, 1.707, 6.423], [1.26, 6.576, 5.723], [10.224, 6.617, 6.288], [3.37, 2.778, 11.935], [9.217, 6.29, 17.512], [5.888, 2.747, 10.271], [7.135, 8.958, 12.52], [5.891, 5.716, 7.391], [1.317, 1.88, 8.691], [0.708, 3.971, 7.195], [6.695, 10.448, 9.638], [7.53, 5.374, 11.143], [0.189, 0.71, 8.85], [9.818, 6.382, 7.859], [0.898, 4.332, 12.486], [0.458, 9.828, 8.016], [9.933, 0.17, 5.724], [6.833, 1.472, 10.187], [9.016, 1.282, 6.44], [1.372, 6.431, 11.108], [6.062, 6.858, 6.217], [0.16, 0.485, 10.449], [9.345, 1.273, 8.061], [4.539, 5.926, 8.283], [3.771, 7.534, 10.118], [2.402, 7.455, 7.752], [9.533, 9.39, 12.674], [9.585, 5.311, 5.55], [10.408, 10.096, 13.937], [2.355, 6.382, 13.711], [4.741, 8.423, 7.804], [4.864, 7.993, 12.651], [1.338, 0.538, 11.591], [5.104, 2.772, 8.906], [5.995, 8.208, 11.519], [5.697, 9.625, 5.727], [1.774, 3.389, 8.26], [4.392, 2.991, 15.821], [5.662, 4.224, 6.792], [6.734, 6.823, 11.049], [3.788, 7.325, 8.559], [5.706, 9.382, 10.398], [4.169, 4.59, 24.946], [7.669, 9.843, 24.965], [5.918, 1.926, 23.85], [7.669, 0.811, 23.572], [4.47, 4.704, 19.243], [2.047, 4.002, 14.881], [5.92, 8.548, 25.334], [4.17, 3.337, 23.362], [7.672, 8.592, 23.379], [2.196, 9.901, 21.22], [7.532, 10.271, 19.647], [5.916, 5.738, 25.379], [5.915, 0.492, 25.386], [4.362, 7.671, 19.527], [5.919, 2.242, 21.734], [4.131, 3.672, 21.318], [4.215, 8.737, 21.278], [7.682, 3.682, 21.262], [5.955, 7.432, 21.603], [4.169, 0.81, 23.564], [0.63, 3.542, 21.132], [4.335, 3.125, 17.927], [4.168, 9.845, 24.962], [0.668, 0.811, 23.565], [0.668, 4.592, 24.952], [9.243, 0.991, 19.941], [4.171, 8.59, 23.378], [5.959, 6.136, 19.827], [7.667, 4.59, 24.95], [2.502, 7.453, 21.695], [2.418, 0.494, 25.382], [9.592, 0.638, 18.006], [7.59, 4.98, 19.709], [4.14, 2.261, 19.83], [2.42, 7.18, 23.859], [9.415, 3.298, 25.325], [9.406, 2.182, 21.673], [6.627, 9.11, 16.902], [5.972, 0.974, 20.173], [0.657, 8.572, 21.312], [9.422, 8.551, 25.335], [7.668, 8.805, 21.174], [5.812, 4.781, 21.456], [5.992, 0.224, 14.848], [7.669, 6.066, 23.566], [9.418, 1.929, 23.854], [0.439, 4.684, 19.264], [9.42, 7.182, 23.86], [2.42, 5.739, 25.38], [9.593, 9.893, 21.085], [1.894, 6.335, 17.044], [0.685, 1.899, 19.73], [2.417, 2.185, 21.739], [2.42, 3.299, 25.317], [0.664, 3.338, 23.368], [9.42, 0.494, 25.386], [2.419, 1.928, 23.848], [7.668, 3.339, 23.365], [9.489, 4.676, 21.453], [9.418, 5.739, 25.38], [0.67, 6.063, 23.566], [9.324, 7.45, 21.71], [0.669, 8.589, 23.378], [7.502, 7.295, 17.277], [0.669, 9.845, 24.961], [5.919, 7.181, 23.858], [5.917, 3.296, 25.319], [2.518, 0.937, 20.066], [2.384, 4.647, 21.185], [6.031, 6.211, 17.706], [4.17, 6.064, 23.561], [2.419, 8.551, 25.332], [9.575, 0.379, 15.047], [0.934, 1.532, 17.297], [5.527, 1.344, 17.967], [7.574, 7.603, 19.454], [2.43, 6.197, 19.388], [5.834, 8.689, 14.666], [2.131, 7.599, 15.47], [0.644, 8.773, 14.477], [4.851, 2.331, 11.453], [0.638, 0.807, 13.062], [2.326, 0.136, 18.202], [2.445, 3.117, 17.769], [2.127, 1.414, 15.489], [7.652, 0.819, 16.782], [4.292, 10.281, 19.918], [0.276, 4.933, 17.092], [3.534, 2.464, 13.505], [4.382, 9.572, 17.677], [0.581, 7.588, 19.632], [10.213, 3.043, 16.346], [3.965, 8.476, 15.632], [6.068, 2.085, 13.798], [7.51, 7.336, 15.143], [5.999, 9.958, 21.606], [9.392, 6.169, 19.839], [0.043, 5.526, 14.685], [7.635, 2.285, 19.742], [2.796, 7.774, 11.89], [9.054, 7.038, 13.633], [9.65, 2.733, 14.236]]}, "run_times": ["melt and quench of 2 cells with the learned potential PET-MAD, 64 runs (174 atoms): 2,757 to 5,370 s each on 4 vCPUs (AMD EPYC, Intel Xeon).", "r²SCAN relaxation, 128 runs (174 atoms): 119 to 1,285 s each on 16 vCPUs (AMD EPYC, Intel Xeon).", "HSE06 single point, 3 runs (174 atoms): 583 to 1,109 s each on 16 vCPUs (AMD EPYC, Intel Xeon)."]}